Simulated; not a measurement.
{"formula": "SnSbF6", "space_group": "Fm-3m", "property": "Bader charges", "method": {"name": "r²SCAN, with Bader's analysis of the density", "program": "our DFT code", "known_error": "In our tests on over 100 crystals, our DFT code's and VASP's mean charges of an element differed by 0.01 e in the median, and by about 0.3 e at most, in perchlorates, where our DFT code's match a calculation with all the electrons."}, "notes": ["A Bader charge is not an oxidation state: in a salt it's usually smaller, and in an alloy it also counts how the atoms share the space.", "Our own script averages the atoms' charges, and gives any maximum of the density on a bond between two like atoms of a non-metal or metalloid to those atoms.", "Electrons between the atoms, as in an electride, count as an atom's unless the density has a maximum there.", "The values leave out spin–orbit coupling."], "caution": "The crystal's structure or ground state is in some doubt; see the notes after the results.", "structure": {"cell": {"a": 8.662}, "sites": [["Sn", "4a", 0, 0, 0], ["Sb", "4b", 0.5, 0.5, 0.5], ["F", "24e", 0.2479, 0, 0]], "relaxed_in": "r²SCAN", "starting_structure": "a calculated one from the Open Quantum Materials Database"}, "values": {"mean_charges_e": {"Sn": 2.26, "Sb": 2.35, "F": -0.77}, "mean_basin_volumes_Å3": {"Sn": 13.8, "Sb": 15.5, "F": 17.6}}, "ground_state": {"method": "r²SCAN", "program": "our DFT code", "energy_above_hull_meV_per_atom": 205, "magnetic_order": "none"}, "notes_on_the_results": {"notes": ["The basins leave out 17% of the cell, where the density is under 0.001 electrons per bohr³.", "The remaining notes are on the crystal's structure and ground state.", "In our runs, under 1% of the halogen-rich crystals that began from a measured structure were metals without moments. So the real crystal may distort, split its valences or take moments, and have a gap, though HSE06 seldom opened one in such a metal's own structure."]}, "run_times": {"this_property": ["Our DFT code, r²SCAN single point with Bader charges (8 atoms, 8×8×8 k-mesh): 8 s on 4 vCPUs (AMD EPYC)."]}}